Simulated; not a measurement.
{"step": "AlH(CH3)2* → AlH(CH3)* + CH3*", "covered_by": "Ru*, 24 in the cell, or 22.3 a nm²", "face": "RuAl(100)", "about": "Part of a network of reactions for the thermal atomic layer deposition of RuAl on itself. The slab was cut from the crystal at rev-vdW-DF2's lattice (a = 2.993 Å), and is 8.8 Å thick, with its lowest 57% of atoms held and Al outermost. In rev-vdW-DF2 it had the lowest surface energy of 8 endings of 5 low-index faces that aren't polar, each in its smallest cell, at chemical potentials midway between those of the film's equilibria with its two neighbouring solids. In rev-vdW-DF2's tests of this slab with Cl, CO and an adatom, a finer k-mesh than the energies' moved an energy of adsorption by up to 0.02 eV (0.9%), a wider cell (where the site was the same) by 0.02 eV (0.9%), and more held layers by 0.02 eV (1.2%), where the percentages are of those energies' mean size.", "method": "Plane-wave PAW DFT in our DFT code. rev-vdW-DF2 made the structures and vibrations, from starts that learned potentials proposed, and r²SCAN+rVV10, optB88-vdW and RPBE are single points on those structures. optB88-vdW is close kin to rev-vdW-DF2, so their agreement shows little. RPBE has no dispersion, so it binds large fragments too weakly, to the slab and to each other. A star marks what is adsorbed. Energies are electronic, with no zero-point energy unless they say so. PET-MAD ran with D3 dispersion. The slab is Al48Ru36, with its lowest 48 atoms held, in a cell of 1.07 nm² by 27.5 Å, with a dipole correction. Its k-mesh is 2×2 shifted for structures and 3×3 for energies, which are extrapolated from a Gaussian smearing of 0.2 eV. Each energy had a search for lower electronic states. rev-vdW-DF2's also tested for a magnet, and the other methods have spin only where it found one. In a bond or a structure the slab's atoms are marked (s) and the layer's (l), and z is from the slab's highest atom under the layer alone. Atoms count as bonded within 1.22 times the sum of their covalent radii plus 0.1 Å, and hollows of different stacking aren't told apart. Wavenumbers are with the slab held still, so by the reduced mass the stretch of a bond to one of its atoms is too low, by up to about half where that atom is much the lighter. The layer is held still too, so the stretch of a heavy atom's bond to one of its light atoms can be several times too low. The layer serves as the surface. Its atoms stay near their places in the lowest arrangement found in which all touch the slab, and none of the slab's moves by over about 1.8 Å. Each energy is taken against that layer alone. Whatever the equation names is added to the whole layer. Whether such a layer would form, or last at a process's temperature, isn't tested here. Each reactant and product is at its lowest found, in a cell of its own with the whole layer.", "the_layer_alone_in_rev-vdW-DF2": {"copies_by_their_bonds": {"Ru to 4 Al and 1 Ru": 12, "Ru to 1 Al": 12}, "contacts_of_bonding_length_between_copies": {"Ru–Ru": 96}}, "search": "The learned potential PET-MAD began 18 scans and 40 guesses with the bonds half made, and refined the lowest. Another search began from a low pose of AlH(CH3)2* that DFT had relaxed, and DFT also tried pulling that apart. DFT tried only the lowest few paths, and a lower one may exist. Moves between sites are taken to be faster than the step.", "known_errors": ["Against 15 barriers of small molecules on Ru, Rh, Ir and NiAl, derived from measurements (three are those of functionals that match molecular beams, one of them RPBE), the mean absolute error was 0.41 eV (46% of the mean size) in rev-vdW-DF2, 0.50 (55%) in r²SCAN+rVV10, 0.35 (39%) in optB88-vdW and 0.16 (18%) in RPBE. On average rev-vdW-DF2 put the 7 from the gas 0.56 eV (77%) too low, the 5 splittings on the surface 0.29 eV (31%) too low and the 3 recombinations 0.28 eV (22%) too high. In rev-vdW-DF2, 29 differences between them of over 0.2 eV (0.87 on average) were 58% off, and 86% had the right sign. So rev-vdW-DF2 missed our pass mark (0.2 eV and 25%, with differences under 50% off and 85% right in sign). RPBE met it. Trends between faces are barely tested. No measured case had a halogen, a precursor or a large ligand, or was on Mo or a silicide.", "In all 26 whole reactions that were checked against tabulated enthalpies (of metal halides, carbonyls and RuO₄), all four methods put the way from the gaseous precursor to the film too far uphill, by a mean 1.6 to 1.9 eV a molecule (47% to 57% of the mean size). Their spread doesn't show this error, and how it's shared among the steps is unknown.", "That check is of clean faces. Among spectators only two values were checked, water's binding among O on Ru and CO's barrier to burning among O on Rh (with 0.44 of a layer, against the measured 0.5), and the mean absolute error was 0.18 eV (20% of the mean size) in rev-vdW-DF2, 0.33 (37%) in r²SCAN+rVV10, 0.18 (21%) in optB88-vdW and 0.27 (30%) in RPBE. These are too few for a pass.", "A lower arrangement may exist. A fragment that is no step's reactant has seldom had such a start.", "Of 161 random states and tops on covered faces, a search twice as long from another seed found one lower by over 0.1 eV for 29 (18%), by 1.12 eV at most, and only a higher one for 25. It found one for 1 of the 2 that had none.", "In 14 random cases with no spin in the narrower cells, VASP's r²SCAN+rVV10 gave the saddles' heights over their two ends within 0.008 eV of this program's on average (1.0% of their mean size), and 0.04 eV at worst."], "outcome": "The top is a saddle that was converged on DFT's forces, with a negative curvature along its mode. DFT relaxations from its two sides gave the structures before and after it. Those could stop at 0.05 eV/Å, so either may be a shelf and no true minimum.", "top_above_the_reactants_eV": {"covered": {"rev-vdW-DF2": 0.08, "r²SCAN+rVV10": 0.15, "optB88-vdW": 0.07, "RPBE": 0.11, "range": "0.08 eV, 78% of their mean size (0.08 eV without RPBE)"}, "clean": {"rev-vdW-DF2": 0.67, "r²SCAN+rVV10": 0.81, "optB88-vdW": 0.65, "RPBE": 0.69}}, "top_above_the_free_molecule_eV": {"covered": {"rev-vdW-DF2": -4.17, "r²SCAN+rVV10": -4.41, "optB88-vdW": -3.96, "RPBE": -2.86, "range": "1.55 eV, 40% of their mean size (0.45 eV without RPBE)", "signs": "agree"}, "clean": {"rev-vdW-DF2": -1.32, "r²SCAN+rVV10": -1.43, "optB88-vdW": -1.32, "RPBE": -0.59}}, "top_above_the_products_eV": {"covered": {"rev-vdW-DF2": 0.67, "r²SCAN+rVV10": 0.53, "optB88-vdW": 0.63, "RPBE": 0.59, "range": "0.14 eV, 23% of their mean size (0.14 eV without RPBE)"}, "clean": {"rev-vdW-DF2": 0.17, "r²SCAN+rVV10": 0.09, "optB88-vdW": 0.21, "RPBE": 0.34}}, "reaction_energy_eV": {"covered": {"rev-vdW-DF2": -0.59, "r²SCAN+rVV10": -0.38, "optB88-vdW": -0.56, "RPBE": -0.48, "range": "0.21 eV, 42% of their mean size (0.21 eV without RPBE)", "signs": "agree"}, "clean": {"rev-vdW-DF2": 0.5, "r²SCAN+rVV10": 0.72, "optB88-vdW": 0.45, "RPBE": 0.34}}, "rise_of_the_top_from_the_clean_face_eV": {"rev-vdW-DF2": -2.85, "r²SCAN+rVV10": -2.99, "optB88-vdW": -2.65, "RPBE": -2.26, "range": "0.73 eV, 27% of their mean size (0.34 eV without RPBE)", "signs": "agree"}, "rates": {"about": "By transition-state theory, at kT/h over the highest in free energy of the top and the two sides, with no tunnelling, diffusion or count of equivalent paths. Where two fragments meet, a constant is per site, and is to be multiplied by both coverages. The adsorbate's atoms vibrate harmonically on a rigid slab, with imaginary modes and those under 50 cm⁻¹ raised to that, which understates the entropy of what is loosely bound. They leave out the layer's own vibrations and the entropy of its arrangements.", "°C": [200, 300, 400], "forward": {"rev-vdW-DF2_zero_point_change_to_the_top_eV": -0.03, "rev-vdW-DF2_prefactor_over_the_top_at_300_°C_per_s": "8.5e+12", "log10_rate_constant_per_s": {"rev-vdW-DF2": [12.4, 12.5, 12.6], "r²SCAN+rVV10": [11.7, 11.9, 12.1], "optB88-vdW": [12.5, 12.6, 12.7], "RPBE": [12.1, 12.3, 12.4], "range": [0.8, 0.7, 0.6], "range_without_RPBE": [0.8, 0.7, 0.6]}}, "backward": {"rev-vdW-DF2_zero_point_change_to_the_top_eV": 0.0, "rev-vdW-DF2_prefactor_over_the_top_at_300_°C_per_s": "1.1e+13", "log10_rate_constant_per_s": {"rev-vdW-DF2": [5.8, 7.1, 8.0], "r²SCAN+rVV10": [7.3, 8.3, 9.0], "optB88-vdW": [6.3, 7.5, 8.3], "RPBE": [6.7, 7.8, 8.6], "range": [1.5, 1.2, 1.0], "range_without_RPBE": [1.5, 1.2, 1.0]}}, "from_the_gas": {"about": "Of an ideal gas that is trapped at every collision, and then either leaves or takes this step, on 15 sites a nm².", "collisions_per_site_and_s_at_10_Pa": [11000.0, 9600.0, 8900.0], "log10_chance_per_collision": {"rev-vdW-DF2": [0.0, 0.0, 0.0], "r²SCAN+rVV10": [0.0, 0.0, 0.0], "optB88-vdW": [0.0, 0.0, 0.0], "RPBE": [0.0, 0.0, 0.0], "range": [0.0, 0.0, 0.0], "range_without_RPBE": [0.0, 0.0, 0.0]}}}, "in_rev-vdW-DF2": {"apart": {"AlH(CH3)2*": "Al to 5 Ru; C to 1 Ru (×2); H to 1 Ru", "AlH(CH3)*": "Al to 5 Ru; C to 1 Ru; H to 1 Ru", "CH3*": "C to 2 Ru; H to 1 Ru"}, "along_the_path": {"before": {"eV_against_the_top_on_the_structures_mesh": -0.09, "parting_Al1–C6_Å": 2.24, "bonded": "Al to 5 Ru; C to 1 Ru (×2); H to 1 Ru"}, "top": {"eV_against_the_top_on_the_structures_mesh": 0.0, "parting_Al1–C6_Å": 2.79, "bonded": "Al to 5 Ru; C to 1 Ru (×2); H to 1 Ru"}, "after": {"eV_against_the_top_on_the_structures_mesh": -0.36, "parting_Al1–C6_Å": 3.4, "bonded": "Al to 5 Ru; C to 1 Ru; C to 2 Ru; H to 1 Ru (×2)"}}, "at_the_top": {"bonds_to_the_slab_Å": {"Al1–Ru(l)": [2.46, 2.5, 2.52, 2.52, 2.85], "C2–Ru(l)": [2.19], "C6–Ru(l)": [2.14], "H10–Ru(l)": [1.66]}, "own_bonds_Å": {"Al1–C2": 2.29}, "bader_charge_e": 0.71, "bader_charges_e": {"Al1": 1.73, "C2": -0.41, "C6": -0.25}, "work_function_eV": {"the_layer_alone": 5.1, "with_it": 4.5}, "moment_of_the_cell_μB": {"the_layer_alone": 11.41, "with_it": 0.21}, "wavenumbers_cm-1": "107i 100 123 135 159 217 244 267 283 404 424 429 502 601 630 654 673 1165 1208 1330 1346 1357 1396 1778 2672 2824 2878 2953 2974 3033", "sum_of_the_atoms_moments_without_their_signs_μB": {"about": "Some moments are opposed, so a change in the cell's moment may be one of their order.", "the_layer_alone": 11.9, "with_it": 7.5}, "structure_Å": "Al1 0.00 0.00 4.44; C2 -2.04 -0.40 5.38; H3 -1.21 -0.20 6.11; H4 -2.39 -1.41 5.66; H5 -2.79 0.37 5.63; C6 2.56 0.70 5.28; H7 3.08 1.68 5.37; H8 1.76 0.73 6.04; H9 3.26 -0.10 5.57; H10 -0.37 2.06 4.81; Ru(l) 0.04 0.00 1.59; Ru(l) 0.45 -2.08 3.08; Ru(l) -0.40 2.10 3.15; Ru(l) -2.08 -0.42 3.19; Ru(l) 2.15 0.45 3.19"}}, "notes": ["Past the top further bonds part, to give Al(CH3)* + CH3* + H*, so the path doesn't end at the equation's products."], "doubts": ["Some of these results are doubtful; see the notes after them."], "notes_on_the_results": {"doubts": ["AlH(CH3)2* had the program's warning on its electronic state: changed order.", "In rev-vdW-DF2 3 of 5 starts of AlH(CH3)2* didn't stay as they were. The lowest of those became Al(CH3)2* + H*, 0.18 eV below the given state, which may be short-lived.", "On PET-MAD 92 of 112 starts of AlH(CH3)2* broke up, so it may split as it lands. Its state is only the lowest that stayed whole.", "AlH(CH3)* had the program's warning on its electronic state: changed order.", "AlH(CH3)* is 0.13 eV higher in rev-vdW-DF2 in the lowest pose found with no bond past the usual limit.", "CH3* moves distant atoms of the slab or the layer by up to 0.48 Å, so its energy may include a change of the face itself.", "The top had the program's warning on its electronic state: changed order.", "The layer itself may not last. In rev-vdW-DF2 a structure of it in which a copy rose out of contact with the slab lay 0.42 eV lower, and was set aside.", "The layer alone has a moment in r²SCAN+rVV10 that differs from rev-vdW-DF2's by over 2 μB, so that energy may include the slab's own magnetism."]}, "run_times": ["a search for a fragment's layers with the learned potential PET-MAD (109 atoms): 1,472 s on 16 vCPUs (AMD EPYC).", "anneals by molecular dynamics, and relaxations with a learned potential, and not DFT (108 atoms): 94 s on one shared H100.", "relaxations with a learned potential, and not DFT (108 atoms): 1 s on one shared H100.", "rev-vdW-DF2 relaxation of a slab in our DFT code, 3 runs (108 atoms): 149 to 585 s each on 16 vCPUs (AMD EPYC).", "rev-vdW-DF2 single point on a slab in our DFT code, with a search for lower electronic states, 3 runs (108 to 118 atoms): 185 to 830 s each on 32 vCPUs (AMD EPYC, Intel Xeon).", "a search for a fragment's poses with the learned potential PET-MAD (118 atoms): 1,302 s on 16 vCPUs (AMD EPYC).", "a search for a step's saddles with the learned potential PET-MAD, 2 runs (118 atoms): 1,026 to 1,049 s each on 16 vCPUs (Intel Xeon).", "rev-vdW-DF2 search for a saddle and its ends in our DFT code, with the learned potential PET-MAD choosing the steps, 3 runs (118 atoms): 2,322 to 7,279 s each on 16 vCPUs (AMD EPYC, Intel Xeon).", "r²SCAN+rVV10 single point on a slab in our DFT code, with a search for lower electronic states, 2 runs (108 to 118 atoms): 234 to 309 s each on 32 vCPUs (AMD EPYC).", "optB88-vdW single point on a slab in our DFT code, with a search for lower electronic states, 2 runs (108 to 118 atoms): 150 to 193 s each on 32 vCPUs (AMD EPYC).", "RPBE single point on a slab in our DFT code, with a search for lower electronic states, 2 runs (108 to 118 atoms): 130 to 240 s each on 32 vCPUs (AMD EPYC, Intel Xeon).", "rev-vdW-DF2 single point on a slab in our DFT code, with a search for lower electronic states (108 atoms): 405 s on 16 vCPUs (Intel Xeon).", "rev-vdW-DF2 force constants of an adsorbate by finite differences in our DFT code, 2 runs (118 atoms): 992 to 1,865 s each on 16 vCPUs (AMD EPYC, Intel Xeon)."]}